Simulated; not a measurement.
{"formula": "Zr7As4", "space_group": "C2/m", "property": "electron–phonon coupling and superconductivity", "method": {"name": "Harmonic phonons and their coupling to the electrons by linear response in PBEsol, without spin–orbit coupling, and then the isotropic Eliashberg equations, with an assumed μ* of 0.13, the conventional value (arXiv:cond-mat/9604124), which we take at the phonons' root mean square energy", "program": "dft", "known_error": "In our tests on 33 superconductors, which were without spin–orbit coupling, it missed the measured transition temperatures by a factor of about two on average, and 19 values of λ that are inferred from experiment by a factor of 1.4."}, "notes": ["The mesh of phonons stands for a supercell 12 Å wide. The electrons' smearing of 0.4 eV, with which the phonons were calculated, can hide a weak charge-density wave. For the sums over the Fermi surface, the phonons and their coupling were interpolated onto a much denser mesh.", "Our own script gets the gap at 0 K, which is Δ and not 2Δ, from the isotropic transition by Mitrović's fit, the coherence length from that gap, and the penetration depth from λ and the plasma energy, as means over directions for a crystal without defects.", "It's in PBEsol since the DFT code's linear response in r²SCAN, as we've set it up, could have outlasted the time that we give a run."], "caution": "Some of these results are doubtful; see the notes after them.", "structure": {"cell": {"a": 16.261, "b": 3.703, "c": 15.118, "beta": 104.88}, "sites": [["Zr", "2a", 0, 0, 0], ["Zr", "2d", 0, 0.5, 0.5], ["Zr", "4i", 0.0031, 0, 0.6642], ["Zr", "4i", 0.1793, 0, 0.5435], ["Zr", "4i", 0.1953, 0, 0.3082], ["Zr", "4i", 0.2056, 0, 0.7962], ["Zr", "4i", 0.3384, 0, 0.0325], ["Zr", "4i", 0.4299, 0, 0.8336], ["As", "4i", 0.062, 0, 0.8503], ["As", "4i", 0.1781, 0, 0.1088], ["As", "4i", 0.3698, 0, 0.34], ["As", "4i", 0.3729, 0, 0.6002]], "relaxed_in": "r²SCAN", "starting_structure": "a calculated one from the Materials Project"}, "values": {"electron_phonon_coupling_lambda": 0.45, "lambda_by_the_element_that_moves": {"Zr": 0.3, "As": 0.15}, "three_lowest_branches_share_of_lambda_percent": 14, "most_strongly_coupled_share_of_the_zone_that_gives_half_of_lambda_percent": 45, "superconducting_temperature_K": 0.62, "superconducting_temperature_at_other_mu_star_K": {"0.10": 1.2, "0.16": 0.26}, "superconducting_temperature_anisotropic_K": 0.75, "superconducting_temperature_by_mcmillans_formula_K": 0.73, "superconducting_temperature_by_allen_and_dynes_formula_K": 0.74, "superconducting_gap_meV": 0.095, "london_penetration_depth_nm": 110, "coherence_length_nm": 320, "sommerfeld_coefficient_with_phonon_enhancement_mJ_per_K2_per_mol_of_formula_units": 27, "states_of_both_spins_at_fermi_level_per_eV_per_atom": 0.73, "plasma_energy_eV": 2.1, "root_mean_square_fermi_speed_1e6_m_per_s": 0.21, "coupling_weighted_logarithmic_mean_phonon_energy_meV": 16, "coupling_weighted_root_mean_square_phonon_energy_meV": 19, "lambda_times_mean_square_phonon_energy_meV2": 160, "phonon_energy_below_which_half_of_lambda_lies_meV": 17, "highest_phonon_energy_meV": 36}, "ground_state": {"method": "r²SCAN", "program": "dft", "energy_above_hull_meV_per_atom": 0, "magnetic_order": "none"}, "notes_on_the_results": {"notes": ["The values aren't for the structure given, but for the one to which it relaxes again in PBEsol, where its volume is 3.0% smaller.", "The anisotropic transition temperature is from equations that let the gap vary over the Fermi surface, and follow the density of states away from the Fermi level. At a quarter of that temperature, the middle 90% of the states at the Fermi level have gaps of 0.088 to 0.148 meV, a spread of 55% of their mean. With a transition under 1 K, that spread is unsure, and isn't among the values.", "With an eighth of the points on the mesh for the Fermi surface, λ comes out within 1%, and the transition within 0.1 K. The full mesh's density of states is within 3% of the converged one. The phonons' own mesh wasn't refined. The phonons were calculated directly at none of the wavevectors that would double the primitive cell, so an instability there could be missed."]}, "run_times": {"this_property": ["PBEsol single point (22 atoms, 24 k-points): 13 s on 4 vCPUs (AMD EPYC).", "PBEsol single point (22 atoms, 225 k-points): 19 s on 16 vCPUs (AMD EPYC).", "PBEsol relaxation (22 atoms, 90 k-points, 6 steps): 21 s on 16 vCPUs (AMD EPYC).", "PBEsol DFPT electron–phonon coupling with its ground state, Boltzmann resistivity and Eliashberg equations (22 atoms, 135 k-points, 5-point q-mesh, 2,560-point fine k- and q-mesh): 2.1 h on 60 vCPUs (Intel Xeon).", "Together these used 128 vCPU-hours."]}}